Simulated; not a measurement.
{"formula": "Ba5IrAg", "space_group": "C2/c", "property": "orbital make-up of the electronic states", "method": {"name": "r²SCAN, with Löwdin's projections of the states", "program": "our DFT code", "known_error": "In our tests on 61 crystals, our DFT code and VASP agreed within 0.05 eV on a centre and 1 point on a share nine times in ten, but another choice of orbitals often changes a share by 10 to 60% of itself, and typically moves a centre by 0.1 eV, or by 0.3 for an early metal's d and 0.7 for a metal's p."}, "notes": ["Our DFT code projects the states on free atoms' orbitals, made orthogonal by Löwdin's method, and our own script averages over energy, so counts and shares are approximate.", "A shell's centre is the mean energy of the middle 80% of its filled states, over all its element's atoms, and its marks are the means around their 10% and 90% points. Its count includes its share of the bonds, so a formally empty shell has one too.", "Energies are from the Fermi level, and states are counted down to −12 eV, or −17 for Ba 5p. A shell may have gaps between its marks, so its centre is a mean and needn't be a level. Weight in a distant band can pull a mark far out, and the centre too.", "Densities of states are of both spins, and are converged to about 5%, except beside narrow peaks and in dips. Those at the Fermi level are averaged over about 0.1 eV, so beside a steep edge they take in its tail.", "The rest of the states lies in shells that aren't named, such as most elements' outer s, or in no orbital, as between the atoms. Most metals' empty p shells aren't projected on, so their neighbours' counts and shares take in part of that weight.", "The empty d shell of Ba is projected on for the shares, and not for the counts.", "The d shell of Ba is wide enough to take in part of the neighbours' states, so its weight at the Fermi level can be too high.", "These states are calculated without spin–orbit coupling, which would split Ba 5p and Ir 5d."], "values": {"filled_shells": {"Ba 5p": {"electrons_per_atom": 6.0, "centre_eV": -14.39, "lower_mark_eV": -14.6, "upper_mark_eV": -13.9}, "Ir 5d": {"electrons_per_atom": 8.9, "centre_eV": -2.05, "lower_mark_eV": -2.3, "upper_mark_eV": -1.6}, "Ag 4d": {"electrons_per_atom": 9.9, "centre_eV": -4.91, "lower_mark_eV": -5.0, "upper_mark_eV": -4.9}}, "states_at_the_fermi_level_per_eV_per_atom": 0.62, "mean_states_per_eV_per_atom_in_ranges_from_the_fermi_level": {"−1.5 to 0 eV": 0.62, "−0.3 to 0 eV": 0.73, "0 to 0.3 eV": 0.72, "0 to 1.5 eV": 1.24}, "shares_at_the_fermi_level_percent": {"Ba 5d": 70, "Ir 5d": 2, "the rest": 28}, "states_at_the_fermi_level_per_eV_per_atom_of_its_element": {"Ba 5d": 0.6, "Ir 5d": 0.077, "Ag 4d": 0.012}}, "structure": {"cell": {"a": 13.842, "b": 9.754, "c": 11.592, "beta": 113.89}, "sites": [["Ba", "4e", 0, 0.0883, 0.25], ["Ba", "8f", 0.0458, 0.2974, 0.9677], ["Ba", "8f", 0.2346, 0.063, 0.6351], ["Ir", "4a", 0, 0, 0], ["Ag", "4e", 0, 0.436, 0.25]], "relaxed_in": "r²SCAN", "starting_structure": "a calculated one from the Alexandria database"}, "ground_state": {"method": "r²SCAN", "program": "our DFT code", "energy_above_hull_meV_per_atom": 47, "magnetic_order": "none"}, "notes_on_the_results": {"notes": ["Within 1.5 eV of the Fermi level the density of states, per eV and atom and averaged over about 0.1 eV, is highest (1.52) at +0.55 eV. Within 1.5 eV of the Fermi level it is lowest (0.18) at −1.40 eV."]}, "run_times": {"this_property": ["Our DFT code, r²SCAN single point with density of states, 2 runs (14 atoms, 100 k-points, 567-point k-mesh for the density of states): 3.7 to 4.9 min each on 16 vCPUs (Intel Xeon).", "Of these, the runs added for the analysis of the shells (methods run: r²SCAN) used 59 vCPU-minutes.", "Of these, the runs added for the analysis of the Fermi level (methods run: r²SCAN) used 78 vCPU-minutes.", "A calculation may also rest on runs that weren't added for it."]}}